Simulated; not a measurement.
{"material": "monolayer HfS₂ on Cd(0001)", "family": "contacts to monolayer semiconductors", "design": {"channel": "HfS2", "contact": "Cd", "face": null}, "system": "monolayer HfS₂ on Cd(0001)", "channel": "HfS₂", "contact": "Cd", "contact_structure": "hcp", "contact_face": "(0001)", "method": "One unstrained sheet on a slab of the contact, relaxed in r²SCAN+rVV10 by our DFT code, with 0.1 eV of Gaussian smearing, from a structure that the learned potential PET-MAD had chosen and relaxed. The free sheet's HSE06 band edges, with spin–orbit shifts from r²SCAN in VASP, are placed by the electrostatic potential at the sheet's innermost atoms. The values are the cells' weighted mean.", "check_against_measurements": {"summary": "Against published spectra of 18 monolayers on clean conductors (such as those of Bruix et al.), hole barriers were 0.20 eV off (root mean square, and 0.64 at worst), and the change from one channel to another 0.13 eV off, while three monolayer transistors' electron barriers (Xing et al. and Liu et al.) were 0.16 to 0.63 eV under the calculated ones. The change from one contact to another is much less sure: in those spectra it was 0.23 eV off, no better than predicting no change (0.20), and in devices, mostly of thicker flakes that were calculated as one sheet, it was 0.34 eV off against 0.42, a gain that rests on one laboratory's series, with only 5 of 14 large calculated changes measured at half their size or more. One more measured contact gave no result, as its relaxation didn't settle. A later comparison, with one spectrum each of MoSSe, WSSe, PtTe₂, phosphorene, arsenene and PbI₂ (such as that of Sakano et al.), was worse: their hole barriers were 0.38 eV off (0.73 for phosphorene), and a change of channel 0.41 eV, against 0.73 for predicting none. Beyond those, only the dichalcogenides of Mo and W, PtSe₂, InSe and GaSe were compared. The other properties, the metallic compounds and most of the other contacts weren't.", "properties": {"electron barrier": {"bar": "missed, with an error of 0.23 eV in a change of contact in spectra, against 0.20 for predicting no change, though it met the bar in devices and, over all the spectra, for a change of channel", "least_change_taken_as_resolved": "0.45 eV"}, "hole barrier": {"bar": "missed, with an error of 0.23 eV in a change of contact in spectra, against 0.20 for predicting no change, though it met the bar in devices and, over all the spectra, for a change of channel", "least_change_taken_as_resolved": "0.45 eV"}}, "failed": {"a barrier's change between two contacts, against spectra": "an error in a change of 0.23 eV, against a bar of 0.40 and 0.20 for predicting no change, though it beat that against devices"}}, "limits": "This is an ideal, clean and static contact to an undoped sheet, unlike a metal that is evaporated straight onto one. The free sheet's edges are moved rigidly, which leaves out the contact's screening of the gap and the mixing of their states. Barriers read from transistors can be far lower. Only pure Fe, Co and Ni have spin, and no charge density wave is looked for, though a contact's free top layer can relax into one. The sheet can shift one thin slab's work function by up to about 0.3 eV.", "definitions": "The electron barrier is the sheet's conduction edge less the Fermi level, and the hole barrier the Fermi level less its valence edge. The spacing is between the two facing planes of atoms. The work of separation parts the two without letting either relax.", "free_sheet": {"structure": "1T", "lattice_A": [3.633, 3.633], "ionisation_energy_eV": 6.946, "electron_affinity_eV": 4.893}, "values": {"electron_barrier_eV": 0.234, "hole_barrier_eV": 1.819, "work_function_of_slab_underside_eV": 4.049, "vacuum_level_change_on_adding_sheet_eV": 1.002, "rigid_work_of_separation_J_per_m2": 0.481, "spacing_between_outer_planes_A": 3.033}, "cells": [{"contact_thickness": "4 planes", "contact_strains": [0.0257, 0.0257], "area_A2": 102.89, "weight": 0.5, "values": {"electron_barrier_eV": 0.234, "hole_barrier_eV": 1.819, "work_function_of_slab_underside_eV": 4.076, "vacuum_level_change_on_adding_sheet_eV": 0.978, "rigid_work_of_separation_J_per_m2": 0.487, "spacing_between_outer_planes_A": 3.029}, "largest_force_eV_per_A": 0.021, "structure_from_learned_potential": {"cell_A": [[10.9, 0.0, 0.0], [-5.45, 9.439, 0.0], [0.0, 0.0, 28.365]], "symbols": ["Hf", "S", "S", "Hf", "S", "S", "Hf", "S", "S", "Hf", "S", "S", "Hf", "S", "S", "Hf", "S", "S", "Hf", "S", "S", "Hf", "S", "S", "Hf", "S", "S", "Cd", "Cd", "Cd", "Cd", "Cd", "Cd", "Cd", "Cd", "Cd", "Cd", "Cd", "Cd", "Cd", "Cd", "Cd", "Cd", "Cd", "Cd", "Cd", "Cd", "Cd", "Cd", "Cd", "Cd", "Cd", "Cd", "Cd", "Cd", "Cd", "Cd", "Cd", "Cd", "Cd", "Cd", "Cd", "Cd", "Cd", "Cd", "Cd", "Cd", "Cd", "Cd", "Cd", "Cd", "Cd", "Cd", "Cd", "Cd", "Cd", "Cd", "Cd", "Cd"], "positions_A": [[5.375, 3.672, 19.945], [5.381, 5.775, 21.353], [7.184, 4.712, 18.468], [3.563, 6.818, 19.926], [3.57, 8.913, 21.352], [5.374, 7.865, 18.455], [1.747, 9.966, 19.945], [1.745, 12.065, 21.365], [3.552, 11.026, 18.467], [9.009, 3.677, 19.941], [9.008, 5.78, 21.351], [10.818, 4.723, 18.467], [7.193, 6.824, 19.918], [7.191, 8.918, 21.343], [9.014, 7.869, 18.458], [5.377, 9.967, 19.917], [5.376, 12.059, 21.352], [7.193, 11.016, 18.458], [12.64, 3.672, 19.929], [12.644, 5.771, 21.349], [14.464, 4.709, 18.468], [10.828, 6.824, 19.928], [10.823, 8.918, 21.354], [12.651, 7.877, 18.468], [9.008, 9.965, 19.923], [9.003, 12.058, 21.354], [10.839, 11.014, 18.471], [0.0, -0.002, 15.297], [2.941, 0.731, 15.321], [0.851, 2.899, 15.324], [-1.242, 5.071, 15.346], [-3.352, 7.255, 15.297], [5.873, 1.448, 15.484], [3.778, 3.646, 15.369], [1.679, 5.807, 15.26], [-0.429, 7.982, 15.336], [8.813, 2.177, 15.461], [6.708, 4.357, 15.466], [4.613, 6.54, 15.335], [2.502, 8.704, 15.364], [-0.419, 1.694, 12.536], [2.515, 2.42, 12.536], [0.419, 4.599, 12.536], [-1.677, 6.777, 12.536], [-3.773, 8.955, 12.536], [5.45, 3.146, 12.536], [3.354, 5.325, 12.536], [1.258, 7.503, 12.536], [4.611, 0.242, 12.536], [8.384, 3.873, 12.536], [6.288, 6.051, 12.536], [4.192, 8.229, 12.536], [7.546, 0.968, 12.536], [0.0, 0.0, 9.8], [2.934, 0.726, 9.8], [0.838, 2.904, 9.8], [-1.258, 5.083, 9.8], [-3.354, 7.261, 9.8], [5.869, 1.452, 9.8], [3.773, 3.63, 9.8], [1.677, 5.809, 9.8], [-0.419, 7.987, 9.8], [8.804, 2.178, 9.8], [6.708, 4.357, 9.8], [4.611, 6.535, 9.8], [2.515, 8.713, 9.8], [-0.419, 1.694, 7.0], [2.515, 2.42, 7.0], [0.419, 4.599, 7.0], [-1.677, 6.777, 7.0], [-3.773, 8.955, 7.0], [5.45, 3.146, 7.0], [3.354, 5.325, 7.0], [1.258, 7.503, 7.0], [4.611, 0.242, 7.0], [8.384, 3.873, 7.0], [6.288, 6.051, 7.0], [4.192, 8.229, 7.0], [7.546, 0.968, 7.0]]}, "structure_after_dft": {"cell_A": [[10.9, 0.0, 0.0], [-5.45, 9.439, 0.0], [0.0, 0.0, 28.365]], "symbols": ["Hf", "S", "S", "Hf", "S", "S", "Hf", "S", "S", "Hf", "S", "S", "Hf", "S", "S", "Hf", "S", "S", "Hf", "S", "S", "Hf", "S", "S", "Hf", "S", "S", "Cd", "Cd", "Cd", "Cd", "Cd", "Cd", "Cd", "Cd", "Cd", "Cd", "Cd", "Cd", "Cd", "Cd", "Cd", "Cd", "Cd", "Cd", "Cd", "Cd", "Cd", "Cd", "Cd", "Cd", "Cd", "Cd", "Cd", "Cd", "Cd", "Cd", "Cd", "Cd", "Cd", "Cd", "Cd", "Cd", "Cd", "Cd", "Cd", "Cd", "Cd", "Cd", "Cd", "Cd", "Cd", "Cd", "Cd", "Cd", "Cd", "Cd", "Cd", "Cd"], "positions_A": [[5.376, 3.676, 19.865], [5.381, 5.783, 21.261], [7.186, 4.711, 18.372], [3.566, 6.824, 19.825], [3.576, 8.914, 21.26], [5.379, 7.869, 18.348], [1.749, 9.965, 19.863], [1.748, 12.066, 21.282], [3.553, 11.032, 18.371], [9.016, 3.679, 19.859], [9.011, 5.785, 21.259], [10.814, 4.725, 18.362], [7.194, 6.829, 19.823], [7.195, 8.919, 21.256], [9.016, 7.872, 18.351], [5.387, 9.966, 19.821], [5.385, 12.06, 21.26], [7.198, 11.017, 18.351], [12.646, 3.673, 19.827], [12.648, 5.773, 21.248], [14.471, 4.707, 18.362], [10.828, 6.822, 19.827], [10.823, 8.916, 21.263], [12.656, 7.886, 18.362], [9.008, 9.962, 19.828], [9.002, 12.058, 21.263], [10.845, 11.017, 18.376], [-0.014, -0.007, 15.262], [2.934, 0.742, 15.283], [0.838, 2.896, 15.263], [-1.244, 5.065, 15.328], [-3.348, 7.259, 15.262], [5.865, 1.461, 15.492], [3.784, 3.651, 15.364], [1.672, 5.805, 15.199], [-0.435, 7.99, 15.278], [8.802, 2.159, 15.477], [6.729, 4.365, 15.485], [4.613, 6.538, 15.272], [2.487, 8.701, 15.359], [-0.419, 1.694, 12.533], [2.515, 2.42, 12.533], [0.419, 4.599, 12.533], [-1.677, 6.777, 12.533], [-3.773, 8.955, 12.533], [5.45, 3.146, 12.533], [3.354, 5.325, 12.533], [1.258, 7.503, 12.533], [4.611, 0.242, 12.533], [8.384, 3.873, 12.533], [6.288, 6.051, 12.533], [4.192, 8.229, 12.533], [7.546, 0.968, 12.533], [0.0, 0.0, 9.876], [2.934, 0.726, 9.876], [0.838, 2.904, 9.876], [-1.258, 5.083, 9.876], [-3.354, 7.261, 9.876], [5.869, 1.452, 9.876], [3.773, 3.63, 9.876], [1.677, 5.809, 9.876], [-0.419, 7.987, 9.876], [8.804, 2.178, 9.876], [6.708, 4.357, 9.876], [4.611, 6.535, 9.876], [2.515, 8.713, 9.876], [-0.419, 1.694, 7.155], [2.515, 2.42, 7.155], [0.419, 4.599, 7.155], [-1.677, 6.777, 7.155], [-3.773, 8.955, 7.155], [5.45, 3.146, 7.155], [3.354, 5.325, 7.155], [1.258, 7.503, 7.155], [4.611, 0.242, 7.155], [8.384, 3.873, 7.155], [6.288, 6.051, 7.155], [4.192, 8.229, 7.155], [7.546, 0.968, 7.155]]}}, {"contact_thickness": "5 planes", "contact_strains": [0.0257, 0.0257], "area_A2": 102.89, "weight": 0.5, "values": {"electron_barrier_eV": 0.234, "hole_barrier_eV": 1.819, "work_function_of_slab_underside_eV": 4.022, "vacuum_level_change_on_adding_sheet_eV": 1.026, "rigid_work_of_separation_J_per_m2": 0.475, "spacing_between_outer_planes_A": 3.037}, "largest_force_eV_per_A": 0.01, "structure_from_learned_potential": {"cell_A": [[10.9, 0.0, 0.0], [-5.45, 9.439, 0.0], [0.0, 0.0, 31.103]], "symbols": ["Hf", "S", "S", "Hf", "S", "S", "Hf", "S", "S", "Hf", "S", "S", "Hf", "S", "S", "Hf", "S", "S", "Hf", "S", "S", "Hf", "S", "S", "Hf", "S", "S", "Cd", "Cd", "Cd", "Cd", "Cd", "Cd", "Cd", "Cd", "Cd", "Cd", "Cd", "Cd", "Cd", "Cd", "Cd", "Cd", "Cd", "Cd", "Cd", "Cd", "Cd", "Cd", "Cd", "Cd", "Cd", "Cd", "Cd", "Cd", "Cd", "Cd", "Cd", "Cd", "Cd", "Cd", "Cd", "Cd", "Cd", "Cd", "Cd", "Cd", "Cd", "Cd", "Cd", "Cd", "Cd", "Cd", "Cd", "Cd", "Cd", "Cd", "Cd", "Cd", "Cd", "Cd", "Cd", "Cd", "Cd", "Cd", "Cd", "Cd", "Cd", "Cd", "Cd", "Cd", "Cd"], "positions_A": [[5.367, 3.674, 22.682], [5.371, 5.78, 24.083], [7.176, 4.711, 21.202], [3.554, 6.82, 22.65], [3.563, 8.913, 24.081], [5.368, 7.868, 21.183], [1.739, 9.968, 22.681], [1.737, 12.067, 24.103], [3.542, 11.029, 21.201], [9.001, 3.679, 22.676], [9.002, 5.784, 24.08], [10.805, 4.723, 21.194], [7.185, 6.825, 22.648], [7.182, 8.919, 24.074], [9.004, 7.873, 21.186], [5.369, 9.968, 22.647], [5.371, 12.061, 24.081], [7.186, 11.016, 21.186], [12.632, 3.674, 22.652], [12.636, 5.773, 24.072], [14.46, 4.708, 21.196], [10.82, 6.826, 22.651], [10.814, 8.917, 24.085], [12.642, 7.884, 21.195], [9.0, 9.968, 22.656], [8.991, 12.062, 24.085], [10.832, 11.017, 21.206], [0.0, -0.006, 18.023], [2.94, 0.73, 18.046], [0.853, 2.894, 18.061], [-1.238, 5.064, 18.078], [-3.351, 7.256, 18.025], [5.864, 1.454, 18.235], [3.778, 3.653, 18.098], [1.678, 5.803, 18.0], [-0.431, 7.979, 18.074], [8.813, 2.165, 18.21], [6.715, 4.36, 18.208], [4.612, 6.542, 18.072], [2.493, 8.7, 18.091], [-0.419, 1.694, 15.262], [2.515, 2.42, 15.262], [0.419, 4.599, 15.262], [-1.677, 6.777, 15.262], [-3.773, 8.955, 15.262], [5.45, 3.146, 15.262], [3.354, 5.325, 15.262], [1.258, 7.503, 15.262], [4.611, 0.242, 15.262], [8.384, 3.873, 15.262], [6.288, 6.051, 15.262], [4.192, 8.229, 15.262], [7.546, 0.968, 15.262], [0.0, 0.0, 12.53], [2.934, 0.726, 12.53], [0.838, 2.904, 12.53], [-1.258, 5.083, 12.53], [-3.354, 7.261, 12.53], [5.869, 1.452, 12.53], [3.773, 3.63, 12.53], [1.677, 5.809, 12.53], [-0.419, 7.987, 12.53], [8.804, 2.178, 12.53], [6.708, 4.357, 12.53], [4.611, 6.535, 12.53], [2.515, 8.713, 12.53], [-0.419, 1.694, 9.806], [2.515, 2.42, 9.806], [0.419, 4.599, 9.806], [-1.677, 6.777, 9.806], [-3.773, 8.955, 9.806], [5.45, 3.146, 9.806], [3.354, 5.325, 9.806], [1.258, 7.503, 9.806], [4.611, 0.242, 9.806], [8.384, 3.873, 9.806], [6.288, 6.051, 9.806], [4.192, 8.229, 9.806], [7.546, 0.968, 9.806], [0.0, 0.0, 7.0], [2.934, 0.726, 7.0], [0.838, 2.904, 7.0], [-1.258, 5.083, 7.0], [-3.354, 7.261, 7.0], [5.869, 1.452, 7.0], [3.773, 3.63, 7.0], [1.677, 5.809, 7.0], [-0.419, 7.987, 7.0], [8.804, 2.178, 7.0], [6.708, 4.357, 7.0], [4.611, 6.535, 7.0], [2.515, 8.713, 7.0]]}, "structure_after_dft": {"cell_A": [[10.9, 0.0, 0.0], [-5.45, 9.439, 0.0], [0.0, 0.0, 31.103]], "symbols": ["Hf", "S", "S", "Hf", "S", "S", "Hf", "S", "S", "Hf", "S", "S", "Hf", "S", "S", "Hf", "S", "S", "Hf", "S", "S", "Hf", "S", "S", "Hf", "S", "S", "Cd", "Cd", "Cd", "Cd", "Cd", "Cd", "Cd", "Cd", "Cd", "Cd", "Cd", "Cd", "Cd", "Cd", "Cd", "Cd", "Cd", "Cd", "Cd", "Cd", "Cd", "Cd", "Cd", "Cd", "Cd", "Cd", "Cd", "Cd", "Cd", "Cd", "Cd", "Cd", "Cd", "Cd", "Cd", "Cd", "Cd", "Cd", "Cd", "Cd", "Cd", "Cd", "Cd", "Cd", "Cd", "Cd", "Cd", "Cd", "Cd", "Cd", "Cd", "Cd", "Cd", "Cd", "Cd", "Cd", "Cd", "Cd", "Cd", "Cd", "Cd", "Cd", "Cd", "Cd", "Cd"], "positions_A": [[5.368, 3.678, 22.569], [5.373, 5.784, 23.966], [7.178, 4.713, 21.078], [3.558, 6.826, 22.531], [3.568, 8.916, 23.964], [5.371, 7.871, 21.053], [1.742, 9.967, 22.568], [1.74, 12.068, 23.986], [3.546, 11.033, 21.076], [9.008, 3.681, 22.564], [9.004, 5.788, 23.964], [10.806, 4.727, 21.066], [7.186, 6.83, 22.528], [7.187, 8.921, 23.96], [9.008, 7.874, 21.056], [5.379, 9.969, 22.526], [5.377, 12.062, 23.964], [7.19, 11.018, 21.055], [12.638, 3.674, 22.532], [12.639, 5.775, 23.952], [14.463, 4.708, 21.067], [10.82, 6.824, 22.532], [10.816, 8.917, 23.967], [12.648, 7.887, 21.066], [9.0, 9.964, 22.533], [8.994, 12.06, 23.967], [10.837, 11.019, 21.081], [-0.006, -0.005, 17.961], [2.931, 0.736, 17.979], [0.833, 2.907, 17.955], [-1.25, 5.075, 18.021], [-3.347, 7.259, 17.961], [5.861, 1.458, 18.192], [3.776, 3.643, 18.058], [1.677, 5.81, 17.904], [-0.419, 7.993, 17.97], [8.802, 2.165, 18.18], [6.72, 4.359, 18.185], [4.616, 6.53, 17.963], [2.504, 8.707, 18.05], [-0.419, 1.694, 15.218], [2.515, 2.42, 15.218], [0.419, 4.599, 15.218], [-1.677, 6.777, 15.218], [-3.773, 8.955, 15.218], [5.45, 3.146, 15.218], [3.354, 5.325, 15.218], [1.258, 7.503, 15.218], [4.611, 0.242, 15.218], [8.384, 3.873, 15.218], [6.288, 6.051, 15.218], [4.192, 8.229, 15.218], [7.546, 0.968, 15.218], [0.0, 0.0, 12.557], [2.934, 0.726, 12.557], [0.838, 2.904, 12.557], [-1.258, 5.083, 12.557], [-3.354, 7.261, 12.557], [5.869, 1.452, 12.557], [3.773, 3.63, 12.557], [1.677, 5.809, 12.557], [-0.419, 7.987, 12.557], [8.804, 2.178, 12.557], [6.708, 4.357, 12.557], [4.611, 6.535, 12.557], [2.515, 8.713, 12.557], [-0.419, 1.694, 9.93], [2.515, 2.42, 9.93], [0.419, 4.599, 9.93], [-1.677, 6.777, 9.93], [-3.773, 8.955, 9.93], [5.45, 3.146, 9.93], [3.354, 5.325, 9.93], [1.258, 7.503, 9.93], [4.611, 0.242, 9.93], [8.384, 3.873, 9.93], [6.288, 6.051, 9.93], [4.192, 8.229, 9.93], [7.546, 0.968, 9.93], [0.0, 0.0, 7.212], [2.934, 0.726, 7.212], [0.838, 2.904, 7.212], [-1.258, 5.083, 7.212], [-3.354, 7.261, 7.212], [5.869, 1.452, 7.212], [3.773, 3.63, 7.212], [1.677, 5.809, 7.212], [-0.419, 7.987, 7.212], [8.804, 2.178, 7.212], [6.708, 4.357, 7.212], [4.611, 6.535, 7.212], [2.515, 8.713, 7.212]]}}], "notes_on_the_results": {"notes": ["in the slab's own method the sheet's conduction edge lies at +0.05 eV from the Fermi level, so with 0.1 eV of smearing electrons enter that band and hold the Fermi level there; the electron barrier uses HSE06's edge with its spin–orbit shift, which lies at +0.19 eV from that one"]}, "run_times": ["starting structure from the learned potential PET-MAD, 2 runs (79 to 92 atoms): 20 to 24 s each on 16 vCPUs (Intel Xeon).", "r²SCAN+rVV10 relaxation in our DFT code, 2 runs (79 to 92 atoms): 624 to 1,979 s each on 16 vCPUs (AMD EPYC, Intel Xeon).", "r²SCAN+rVV10 single point in our DFT code, 2 runs (79 to 92 atoms): 173 to 178 s each on 60 vCPUs (AMD EPYC).", "r²SCAN+rVV10 single points on the whole and its two parts in our DFT code, 2 runs (79 to 92 atoms): 533 to 1,085 s each on 16 vCPUs (Intel Xeon)."]}